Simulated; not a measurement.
{"formula": "K2WO2(P2O7)", "space_group": "C2/c", "property": "Bader charges", "method": {"name": "r²SCAN, with Bader's analysis of the density", "program": "our DFT code", "known_error": "In our tests on over 100 crystals, our DFT code's and VASP's mean charges of an element differed by 0.01 e in the median, and by about 0.3 e at most, in perchlorates, where our DFT code's match a calculation with all the electrons."}, "notes": ["Sites are numbered by element in the order of the structure's list, and are given only where an element's atoms differ by 0.05 e or more.", "A Bader charge is not an oxidation state: in a salt it's usually smaller, and in an alloy it also counts how the atoms share the space.", "Our own script averages the atoms' charges, and gives any maximum of the density on a bond between two like atoms of a non-metal or metalloid to those atoms.", "The values leave out spin–orbit coupling.", "The remaining notes are on the crystal's structure and ground state.", "In a wide-gap oxide of Ti, V, Nb, Ta, Mo or W, the gap in r²SCAN is typically 0 to 15% below the measured edge of absorption, by our tests."], "values": {"mean_charges_e": {"K": 0.9, "W": 3.09, "P": 3.87, "O": -1.4}, "charges_of_unlike_sites_e": {"O1": -1.56, "O2": -1.52, "O3": -1.53, "O4": -1.47, "O5": -1.47, "O6": -1.61, "O7": -0.96, "O8": -1.55, "O9": -0.98}, "mean_basin_volumes_Å3": {"K": 20.5, "W": 9.2, "P": 2.8, "O": 17.1}}, "structure": {"cell": {"a": 13.823, "b": 8.046, "c": 15.489, "beta": 98.85}, "sites": [["K", "8f", 0.1467, 0.1612, 0.2384], ["K", "8f", 0.1462, 0.0778, 0.975], ["W", "8f", 0.1148, 0.3536, 0.6359], ["P", "8f", 0.037, 0.3042, 0.4229], ["P", "8f", 0.1282, 0.4159, 0.845], ["O", "8f", 0.0257, 0.1521, 0.3677], ["O", "8f", 0.0365, 0.3187, 0.856], ["O", "8f", 0.0529, 0.4144, 0.0831], ["O", "8f", 0.0719, 0.2534, 0.5193], ["O", "8f", 0.121, 0.478, 0.7488], ["O", "8f", 0.1265, 0.4125, 0.3982], ["O", "8f", 0.1475, 0.1671, 0.687], ["O", "8f", 0.2217, 0.3314, 0.8793], ["O", "8f", 0.226, 0.4255, 0.6129]], "relaxed_in": "r²SCAN", "starting_structure": "a calculated one from the Materials Project"}, "ground_state": {"method": "r²SCAN", "program": "our DFT code", "energy_above_hull_meV_per_atom": 0, "magnetic_order": "none"}, "run_times": {"this_property": ["Our DFT code, r²SCAN single point with Bader charges (56 atoms, 50 k-points): 45 s on 16 vCPUs (AMD EPYC)."]}}